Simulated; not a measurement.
{"material": "amorphous Hf₉₅Y₅ oxide", "family": "amorphous high-κ oxides", "design": {"base": "Hf", "second": "Y", "second_percent": 5, "third": null, "third_percent": 0, "fourth": null, "fourth_percent": 0, "nitrogen": 0}, "nominal_atomic_percent": {"Hf": 31.93, "O": 66.39, "Y": 1.68}, "method": "One cell of this glass, which learned potentials quenched from the melt and DFT then relaxed. One cell's values scatter about the glass's. Springs kept the hot anions from pairing. So fast a quench leaves more disorder than a real glass has, and the composition may really crystallise or unmix. VASP then calculated the cells in r²SCAN+rVV10 at one k-point, without spin. A cell counts as relaxed if no force is over 0.15 eV/Å. A learned potential proposes how the ions follow a strain or a field, and directions in which it slides are pinned. That can leave one cell's modulus a fifth too high. The moduli are Voigt's averages, an upper bound. Neighbours are counted within 1.32 times the cation's usual distance to its three nearest anions, and their means are over the cations. The mean bond length averages each kind of bond's median. The formation energy is from the elements' crystals and molecules, whose runs had their own cutoff and k-meshes, with no correction. The electrons' responses are plain r²SCAN's. The spectrum is of independent electrons on a finer mesh, with the empty bands raised by HSE06's shift. Tauc's line is fitted where α is 30,000 to 200,000 per cm, and no gap is given where it ends well below the cells' lowest transitions. The index is at 633 nm, from ε∞ in a finite field, with that spectrum's dispersion.", "check_against_measurements": {"summary": "Against measurements on dense films and bulk glasses of oxides and oxynitrides, this method's mean error, and its root-mean-square error in a change, were: density 1% low and 5% (45 cases); Young's modulus 18% low and 21% (29 cases); index 1% high and 3% (34 cases); dielectric constant κ 3% low and 37% (76 cases); Tauc gap 13% low and 23% (31 cases, and 1 with no value). Over amorphous materials of all sorts, they were 1% high and 2% for 50 bond lengths, and 1% high and 13% for 53 coordination numbers. No formation energy or thermal conductivity was compared.", "properties": {"density": {"bar": "met", "least_change_taken_as_resolved": "12%"}, "Young's modulus": {"bar": "missed, with an error in a change of 21% (23% among films), against a bar of 11% and 64% for predicting no change", "least_change_taken_as_resolved": "26%"}, "refractive index": {"bar": "missed, with an error in a change of 4.1% among films, against a bar of 3.5% and 19% for predicting no change", "least_change_taken_as_resolved": "7%"}, "dielectric constant κ": {"bar": "missed, with an error in a change of 37% (45% among films), against a bar of 15% and 90% for predicting no change", "least_change_taken_as_resolved": "57%"}, "Tauc gap": {"bar": "missed, with an error in a change of 23%, against a bar of 9% and 39% for predicting no change", "least_change_taken_as_resolved": "26%"}, "mean bond length": {"bar": "missed, with an error in a change of 2.7% among films, against a bar of 2% and 22% for predicting no change", "least_change_taken_as_resolved": "4%"}, "mean coordination number": {"bar": "missed, with an error in a change of 13% (15% among films), against a bar of 10% and 69% for predicting no change", "least_change_taken_as_resolved": "17%"}}}, "atoms_in_the_cell": {"Hf": 32, "O": 67, "Y": 2}, "density_g_per_cm3": 9.27, "youngs_modulus_gpa": 127.467, "mean_coordination": 6.471, "mean_bond_length_angstrom": 2.112, "formation_energy_ev_per_atom": -3.733, "bulk_modulus_gpa": 136.462, "shear_modulus_gpa": 47.409, "failures": [], "structure_from_the_learned_potential": {"cubic_cell_side_angstrom": 10.849, "positions_angstrom": {"Hf": [[4.388, 1.081, 8.325], [9.981, 8.552, 6.605], [0.093, 7.747, 1.282], [2.907, 4.001, 7.809], [7.516, 9.945, 2.785], [5.959, 4.726, 7.774], [2.924, 6.495, 10.566], [10.033, 2.222, 1.822], [4.787, 9.22, 4.374], [6.861, 8.997, 7.644], [8.08, 3.607, 4.635], [8.715, 10.682, 10.664], [3.686, 2.91, 0.42], [8.621, 6.613, 9.661], [6.953, 6.664, 5.379], [2.086, 10.267, 6.111], [10.583, 10.524, 3.598], [5.393, 9.378, 10.483], [0.82, 1.497, 8.928], [0.171, 5.182, 6.988], [8.412, 5.47, 2.029], [4.267, 4.427, 4.463], [8.479, 1.069, 7.618], [0.121, 4.387, 10.341], [0.223, 2.517, 5.329], [0.843, 8.833, 9.377], [3.784, 7.147, 7.508], [5.729, 1.516, 5.228], [1.726, 4.756, 2.438], [5.014, 6.953, 2.125], [7.409, 3.36, 10.336], [2.202, 10.301, 1.067]], "O": [[8.48, 1.847, 0.361], [4.756, 7.407, 0.104], [0.196, 2.327, 10.702], [2.007, 5.888, 7.492], [7.426, 10.629, 9.001], [10.452, 1.686, 7.119], [1.175, 0.748, 4.865], [2.603, 7.864, 8.969], [1.122, 3.151, 3.572], [4.183, 5.051, 6.439], [2.521, 5.43, 4.216], [2.527, 0.78, 7.523], [4.839, 2.99, 7.742], [4.937, 8.985, 8.43], [9.724, 1.671, 3.935], [2.222, 4.418, 0.225], [10.05, 7.891, 8.575], [3.622, 10.785, 4.735], [3.56, 3.605, 2.522], [0.931, 9.177, 2.554], [3.168, 8.442, 6.002], [7.51, 2.677, 8.519], [6.569, 5.741, 1.618], [0.013, 6.832, 5.898], [3.942, 2.491, 5.112], [7.676, 1.948, 5.83], [6.125, 0.111, 3.827], [7.308, 8.068, 9.403], [6.216, 8.42, 2.966], [9.858, 0.549, 9.149], [8.212, 5.76, 4.025], [3.206, 1.255, 1.334], [8.222, 7.511, 6.724], [0.955, 3.63, 8.621], [9.828, 4.077, 5.659], [3.007, 2.432, 9.386], [4.901, 0.435, 10.037], [8.482, 3.501, 2.608], [9.037, 7.075, 0.865], [10.78, 4.161, 1.576], [6.122, 3.296, 4.207], [7.135, 4.78, 6.181], [8.563, 10.069, 6.753], [9.17, 0.076, 1.947], [9.892, 5.284, 8.646], [1.609, 10.707, 10.018], [5.669, 0.393, 6.903], [7.082, 5.252, 9.31], [0.508, 9.261, 5.124], [3.991, 5.431, 9.026], [0.659, 6.404, 10.618], [0.805, 0.814, 2.161], [5.797, 6.742, 7.288], [5.559, 3.256, 0.086], [10.244, 9.29, 0.022], [3.21, 6.132, 1.691], [1.581, 3.659, 6.268], [8.895, 4.669, 0.053], [7.074, 9.816, 0.772], [0.745, 9.657, 7.56], [4.077, 9.676, 1.129], [8.974, 9.279, 3.929], [3.62, 8.054, 3.367], [1.874, 8.35, 0.388], [6.122, 8.599, 5.674], [0.474, 6.439, 2.746], [5.386, 6.085, 4.109]], "Y": [[1.664, 7.451, 4.314], [2.722, 1.662, 3.432]]}}, "structure_relaxed_by_dft": {"cubic_cell_side_angstrom": 10.763, "positions_angstrom": {"Hf": [[4.468, 0.847, 8.377], [9.857, 8.483, 6.576], [0.176, 7.616, 1.169], [2.916, 3.575, 7.384], [7.461, 9.986, 2.903], [5.847, 4.615, 7.784], [3.041, 6.293, 10.36], [10.082, 2.24, 1.853], [4.741, 9.251, 4.394], [6.76, 9.064, 7.609], [7.88, 3.731, 4.567], [8.709, 10.583, 10.661], [3.774, 2.654, 0.367], [8.516, 6.576, 9.522], [6.799, 6.702, 5.367], [2.063, 10.187, 6.103], [10.518, 10.348, 3.548], [5.488, 9.412, 10.436], [0.772, 1.353, 8.814], [0.132, 5.026, 6.852], [8.361, 5.592, 2.02], [4.238, 4.464, 4.265], [8.236, 1.116, 7.593], [0.201, 4.287, 10.148], [10.749, 2.38, 5.228], [0.957, 8.718, 9.27], [3.612, 6.8, 7.217], [5.576, 1.645, 5.385], [1.71, 4.683, 2.312], [4.884, 7.209, 2.004], [7.395, 3.384, 10.378], [2.262, 10.128, 1.109]], "O": [[8.455, 1.848, 0.451], [4.762, 7.358, 10.698], [0.265, 2.224, 10.603], [2.005, 5.554, 7.313], [7.272, 10.613, 9.124], [10.225, 1.64, 7.019], [1.131, 0.699, 4.825], [2.616, 7.625, 8.751], [0.893, 3.037, 3.362], [4.173, 4.924, 6.3], [2.416, 5.356, 4.132], [2.551, 0.887, 7.425], [4.941, 2.71, 7.417], [4.824, 9.489, 8.469], [9.545, 1.494, 3.821], [2.305, 4.258, 0.187], [10.019, 7.829, 8.522], [3.701, 0.109, 4.958], [3.484, 3.526, 2.489], [0.949, 8.98, 2.529], [3.097, 8.367, 5.954], [7.37, 2.75, 8.53], [6.527, 5.96, 1.646], [0.004, 6.756, 5.891], [3.745, 2.658, 5.184], [7.59, 2.081, 5.791], [6.061, 0.228, 3.938], [7.175, 8.09, 9.37], [6.197, 8.447, 3.103], [9.689, 0.58, 9.08], [8.078, 5.846, 4.016], [3.293, 1.087, 1.504], [8.1, 7.469, 6.757], [1.0, 3.417, 8.446], [9.654, 4.048, 5.531], [3.193, 2.383, 9.223], [4.89, 0.68, 10.27], [8.477, 3.612, 2.593], [9.007, 7.117, 0.76], [10.723, 4.134, 1.41], [5.964, 3.25, 4.097], [6.963, 4.814, 6.119], [8.477, 9.993, 6.833], [9.183, 10.688, 1.934], [9.838, 5.191, 8.543], [1.766, 10.593, 9.943], [6.004, 0.398, 6.968], [6.999, 5.253, 9.247], [0.505, 9.155, 5.134], [4.009, 5.164, 8.823], [0.788, 6.273, 10.463], [0.871, 0.697, 2.13], [5.626, 6.714, 7.278], [5.558, 3.383, 0.255], [10.333, 9.247, 10.757], [3.207, 6.117, 1.645], [1.413, 3.49, 6.026], [8.846, 4.74, 0.035], [7.067, 9.754, 0.903], [0.704, 9.746, 7.568], [4.221, 9.4, 1.258], [8.875, 9.204, 4.057], [3.494, 8.152, 3.366], [1.995, 8.233, 0.317], [5.988, 8.613, 5.744], [0.347, 6.319, 2.678], [5.233, 6.206, 4.085]], "Y": [[1.564, 7.367, 4.227], [2.655, 1.678, 3.478]]}}, "run_times": ["melt and quench on the learned potential PET-MAD-S 1.6 (with VASP's single points, to correct its pressure), 5 runs (101 atoms): 8,477 to 12,310 s each on 4 vCPUs (AMD EPYC).", "r²SCAN+rVV10 relaxation in VASP, 6 runs (99 to 101 atoms): 269 to 2,681 s each on 16 vCPUs (AMD EPYC, Intel Xeon).", "r²SCAN response to a field in VASP, 4 runs (101 atoms): 1,623 to 1,997 s each on 16 vCPUs (AMD EPYC).", "r²SCAN+rVV10 force constants in VASP, 4 runs (101 atoms): 537 to 1,081 s each on 16 vCPUs (AMD EPYC, Intel Xeon).", "r²SCAN+rVV10 elastic constants in VASP, 6 runs (99 to 101 atoms): 896 to 1,448 s each on 16 vCPUs (AMD EPYC, Intel Xeon).", "HSE06 levels in VASP, 4 runs (101 atoms): 305 to 379 s each on 16 vCPUs (AMD EPYC).", "r²SCAN optical spectrum in VASP, 4 runs (101 atoms): 594 to 1,017 s each on 16 vCPUs (AMD EPYC).", "melt and quench on the learned potential PET-MAD-S 1.6 (99 atoms): 3,084 s on 4 vCPUs (Intel Xeon)."]}